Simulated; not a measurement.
{"series": "Crystals of M2(C8H20O4Sb)4", "what_changes": "the metal M, or the crystal's form", "about": "These values are gathered from the members' own records, and the series may have further members that aren't given here. A pair of members is compared in the methods that have both. The methods disagree on it if two put it in opposite orders, each by more than any stated margin, and it's otherwise too close to tell if one is within that margin. Signs are counted likewise. A percentage is null where the mean size is within the margin. Agreement between methods doesn't show that they're right.", "quantities": [{"quantity": "the static energy of sublimation, in kJ/mol", "methods_and_checks": ["Plane-wave PAW DFT in VASP 6.6.1, at 520 eV, without spin–orbit coupling. rev-vdW-DF2 relaxed the crystal, with its cell and in its starting symmetry unless a mode at Γ proved clearly unstable, and the free molecule. r²SCAN-D4, r²SCAN+rVV10 and, in all but the dearest crystals, PBE0-D4 are single points on those structures. The compound is taken to stay this crystal and to evaporate whole: melting, other crystal forms, the loss of a ligand and decomposition weren't calculated, so a value doesn't show that it can be sublimed. In a check against measurements, rev-vdW-DF2 met our marks for enthalpies and temperatures, but missed our mark for changes between like compounds. They're mostly halides, carbonyls, cyclopentadienyls and β-diketonates, with no amide or alkoxide. Some vibrations, single points and gases' shapes were redone after its first scores. On 69 measured crystals the enthalpy's mean error was 13% in rev-vdW-DF2, 13% in r²SCAN-D4, 19% in r²SCAN+rVV10 and 11% in PBE0-D4, with biases of +8%, +3%, +17% and +3%. Part of that is the measurements', as two of one compound differ by 13% on average, in the 39 that have several. In rev-vdW-DF2 the change between 92 like pairs was off by 14 kJ/mol (81% of its mean size), with the right sign in 40 of the 53 changes of 10 kJ/mol or more. On 29, the kelvins at which a measured pressure is reached were off by 8%, 12%, 8% and 12%, in that order of methods, and the pressures by a mean 1.0, 1.6, 1.0 and 1.7 powers of ten. For the 16 metal-organics, hypothetical packings included, log10 of the calculated pressure over the measured one averaged +1.2, +1.9, +0.1 and +2.4, and 9 M(acac)3's entropies of sublimation were 12 to 20% too high, which r²SCAN+rVV10's high enthalpies offset. Hypothetical packings were off by 24% in 25 enthalpies and 15% in 6 temperatures, in rev-vdW-DF2. The worst temperature, ZrBr4's, was off by -44%."], "members": [{"member": "Mn2(C8H20O4Sb)4 in P-1, COD 2003617", "rev-vdW-DF2": 260.4, "r²SCAN-D4": 232.4, "r²SCAN+rVV10": 273.1, "PBE0-D4": 220.2}, {"member": "Ni2(C8H20O4Sb)4 in P-1, COD 2003616", "rev-vdW-DF2": 262.7, "r²SCAN-D4": 233.6, "r²SCAN+rVV10": 274.8, "PBE0-D4": 221.5}], "agreement": {"margin": 2.0, "all methods": {"on_each_member's_sign": {"agree": 2, "disagree": 0}, "on_each_pair's_order": {"agree": 0, "disagree": 0, "too_close_to_tell": 1}}, "r²SCAN-D4 against rev-vdW-DF2": {"on_each_member's_sign": {"agree": 2, "disagree": 0}, "on_each_pair's_order": {"agree": 0, "disagree": 0, "too_close_to_tell": 1}, "mean_difference": -28.5, "mean_absolute_difference_as_percent_of_the_mean_size": 10.9, "mean_absolute_difference_in_changes_between_members_as_percent_of_their_mean_size": 47.8}, "r²SCAN+rVV10 against rev-vdW-DF2": {"on_each_member's_sign": {"agree": 2, "disagree": 0}, "on_each_pair's_order": {"agree": 0, "disagree": 0, "too_close_to_tell": 1}, "mean_difference": 12.4, "mean_absolute_difference_as_percent_of_the_mean_size": 4.7, "mean_absolute_difference_in_changes_between_members_as_percent_of_their_mean_size": 26.1}, "PBE0-D4 against rev-vdW-DF2": {"on_each_member's_sign": {"agree": 2, "disagree": 0}, "on_each_pair's_order": {"agree": 0, "disagree": 0, "too_close_to_tell": 1}, "mean_difference": -40.7, "mean_absolute_difference_as_percent_of_the_mean_size": 15.6, "mean_absolute_difference_in_changes_between_members_as_percent_of_their_mean_size": 43.5}}}]}